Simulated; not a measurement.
{"formula": "HgZn2Te3", "space_group": "Cc", "property": "point defect", "of": {"defect": "interstitial Zn"}, "method": {"name": "r²SCAN+rVV10 supercell at one k-point, searched from several starting structures in PBEsol, corrected for its size, and set against HSE06's band edges", "program": "VASP 6.6.1, with our DFT code for the band edges and the permittivity, and pydefect 0.10.1 for the correction"}, "notes": ["Charges from +2 to 0 were calculated, in a supercell of 48 atoms whose images lie 11.6 Å apart. There, at one mean-value k-point, away from Γ, VASP relaxed 19 defect structures with PBEsol, and then, with r²SCAN+rVV10, the best at each charge that the defect held. A relaxation stops, often at its first step in the second functional, once it is predicted to gain under 4 meV more in the first or 8 meV in the second, and that gain is counted. One that runs out of steps may have up to 50 meV left. The size correction (after Kumagai and Oba) uses a static permittivity of 13.3 to 13.6 by axis.", "Each charge's spin was chosen at a k-point that splits degenerate levels, and in PBEsol unless another came close there, so a higher one may be the true one. Only its likeliest places were calculated, so a lower one may have been missed. Only the nearest neighbours are listed, so longer bonds may be left out.", "The remaining notes are on the crystal's structure and ground state.", "Without spin–orbit coupling, a narrow gap in r²SCAN+rVV10 of a compound of Sb, Te, Hg or Tl can be too wide as well as too narrow.", "With spin–orbit coupling a gap in r²SCAN+rVV10 is usually too narrow, so it needn't be nearer the real one than the gap without."], "structure": {"cell": {"a": 7.609, "b": 13.22, "c": 7.603, "beta": 109.23}, "sites": [["Hg", "4a", 0, 0.0868, 0], ["Zn", "4a", 0.0021, 0.2538, 0.5027], ["Zn", "4a", 0.0018, 0.417, 0.0013], ["Te", "4a", 0.1088, 0.418, 0.3689], ["Te", "4a", 0.1344, 0.2604, 0.871], ["Te", "4a", 0.1372, 0.0925, 0.3911]], "relaxed_in": "r²SCAN+rVV10", "starting_structure": "a calculated one from the Alexandria database"}, "values": {"host_band_gap_eV": 1.44, "stable_charges": [2, 0], "further_charges_may_be_stable": true, "transition_levels": [{"charges": "+2/0", "above_valence_band_eV": 0.74, "below_conduction_band_eV": 0.69}], "formation_energy_with_fermi_level_at_valence_band_top_eV": {"+2": 0.58, "+1": 1.42, "0": 2.07}, "formation_energy_with_fermi_level_in_mid_gap_eV": 2.02, "growth_for_these_energies": {"favours_the_defect": "most", "chemical_potentials_from_elements_at_0_K_eV": {"Zn": -0.75}, "in_equilibrium_with": ["elemental Hg", "solid HgTe from the Materials Project", "solid ZnTe from the Materials Project"]}, "opposite_growth": {"chemical_potentials_from_elements_at_0_K_eV": {"Zn": -1.07}, "in_equilibrium_with": ["elemental Te", "solid ZnTe from the Materials Project"], "adds_to_formation_energy_eV": 0.32}, "capture_of_a_carrier": {"charge_before": 1, "captures": "electron", "zero_phonon_line_eV": 0.79, "relaxation_energy_eV": 0.16, "mean_phonon_energy_meV": 17, "huang_rhys_factor": null, "classical_barrier_to_nonradiative_capture_eV": null, "emission_peak_if_radiative_eV": 0.63, "emission_width_at_300_K_eV": 0.22}}, "ground_state": {"method": "r²SCAN+rVV10", "program": "our DFT code", "energy_above_hull_meV_per_atom": 4, "magnetic_order": "none"}, "notes_on_the_results": {"notes": ["Aligned by the mean electrostatic potential, HSE06's valence-band top lies 0.23 eV below r²SCAN+rVV10's, and its conduction-band bottom 0.24 eV above r²SCAN+rVV10's, whose gap is 0.97 eV with the supercell's settings. These values leave out spin–orbit coupling, which narrows the ground state's gap by 0.26 eV. Unless it is said below, a deep level stays put while those edges move, so its depth changes by that edge's shift.", "The level (+2/0) takes more than one electron at once, but there the charge +1 lies 0.10 eV higher, so near that a negative U isn't shown.", "At a charge of +2, it has 4 Te at 2.68 to 2.80 Å, 1 Hg at 3.08 Å and 4 Zn at 3.17 to 3.24 Å. At a charge of 0, it has 4 Te at 2.64 to 2.80 Å and 1 Hg at 2.70 Å, and one Hg atom has moved 2.6 Å away from it.", "These energies put the crystal 4 meV per atom above its competing phases of other formulas, which is within the functional's error, so it is taken as level with them, which narrows the chemical potentials' range or fixes them. From its element at 0 K, whatever else that would form, it costs 0.75 eV less.", "At a charge of +1 the defect can capture an electron from the conduction-band bottom, which frees 0.79 eV. The atoms then move, and give 0.16 eV to phonons, so the emission peaks at 0.63 eV. Of that relaxation, 0.05 eV is the correction for the cell's size, mostly for the ions' polarisation beyond it. The motion and its forces are only those within the cell. By the forces that set off that motion, the phonons' mean energy is 17 meV. That makes the band 0.12 eV wide at half its height in the cold, and 0.22 eV at 300 K. The classical barrier to capture and the Huang–Rhys factor are too sensitive to the small forces that were left on the initial structure to be given. Any error in HSE06's gap passes into these energies. This capture is at the level (+1/0), 0.65 eV above the valence-band top and 0.79 eV below the conduction-band bottom. That isn't among the levels above, since the state at a charge of +1 misses being stable by 0.10 eV where it comes nearest. In that state, with one unpaired electron and 37% of the atoms' spin on one Hg, it has 4 Te at 2.61 to 2.77 Å and 1 Hg at 2.79 Å, and one Hg atom has moved 2.6 Å away from it. Stiff modes rule the phonons' mean energy, so a Huang–Rhys factor made from it would be a lower bound. In our tests in GaN, this method's emission peaks were 0.15 to 0.9 eV too low.", "No run was made at a negative charge, since the search stops where PBEsol shows no level of the defect's own for more electrons, so such a state isn't ruled out. At charges of +2 and 0, nine of the structures began with this Zn exchanged with a nearby Hg, or in a further void, between cations. Low-lying results were relaxed at neighbouring charges too. The promising ones were relaxed with r²SCAN+rVV10 too, and were to count only where they lay over 0.05 eV below the best other structure. In VASP's runs with r²SCAN+rVV10, those led to a lower structure than the rest of the search did, by 0.43 eV at +1 and 1.17 eV at 0. At +1 and 0 this Zn has taken the place of one Hg, and lies 0.14 to 0.20 Å from that site. So the defect is there really Zn on Hg's site, with an interstitial Hg 2.70 to 2.79 Å away. At 0 that Hg has 3 Zn at 2.70 to 2.74 Å, 1 Hg at 2.93 Å and 4 Te at 3.22 to 3.27 Å. No barrier between the forms was calculated, so a higher one may persist, with other levels. Not every stable charge has that form, and a level between two forms holds only in equilibrium, since the atoms have to change places. Once this Zn has the site of one Hg, and that atom lies about 4.8 Å away or more, the two are taken as separate defects, and aren't counted here. Those may together cost less."], "on_the_method": {"known_error": "This sort of defect wasn't checked systematically, but donors' levels deeper than 0.1 eV were 0.4 eV from measured ones on average, and anion vacancies' 0.6 eV; formation energies were 0.5 eV off for Schottky and Frenkel pairs, nearly all in halides, and a like calculation of neutral oxygen vacancies was 0.8 eV off."}}, "run_times": {"this_property": ["Our DFT code, r²SCAN single point, 2 runs (12 atoms): 9 s (3×3×3 k-mesh) and 48 s (5×5×5 k-mesh) on 4 vCPUs.", "Our DFT code, r²SCAN single point with band energies (12 atoms, 4×4×4 k-mesh, bands at 94 k-points): 43 s on 4 vCPUs (Intel Xeon 6975P-C).", "Our DFT code, r²SCAN single point with band energies (12 atoms, 4×4×4 k-mesh, bands at 5 k-points): 3 s on one H100 GPU.", "Our DFT code, HSE06 single point (12 atoms, 36 k-points): 3.5 min on 16 vCPUs (Intel Xeon).", "Our DFT code, r²SCAN single point with band energies (12 atoms, 4×4×4 k-mesh, bands at 4 k-points): 14 s on 4 vCPUs (AMD EPYC 9R45).", "Our DFT code, r²SCAN DFPT Γ-point phonons, permittivity and Born charges with their ground state (12 atoms, 4×4×4 k-mesh, further k-points of its own for the field's response): 18 min on 4 vCPUs (Intel Xeon 6975P-C).", "pydefect, finite-size charge corrections, 16 runs: 2 to 3 s each on 4 vCPUs, summing to 39 s.", "Its runs, timed or not, include those on the perfect crystal, and any on an element, but not those behind its hull of competing phases."]}}